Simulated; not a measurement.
{"material": "amorphous B₆₃Sr₃₇ oxide", "family": "silicate glasses and oxynitrides", "design": {"base": "B", "second": "Sr", "second_percent": 37, "third": null, "third_percent": 0, "fourth": null, "fourth_percent": 0, "nitrogen": 0}, "nominal_atomic_percent": {"B": 27.21, "O": 56.8, "Sr": 15.98}, "method": "The learned potential PET-MAD-S 1.6 cooled 6 melts of about 100 atoms (starting temperature 2800 to 3200 K) at 78 to 89 K/ps, with its pressure corrected to DFT's, to 45% of their starting temperature, and then to 300 K in a few ps. r²SCAN+rVV10 then relaxed each glass's atoms and volume at 0 K. Springs kept the hot anions from pairing. So fast a quench leaves more disorder than a real glass has, and the composition may really crystallise or unmix. VASP then calculated the cells in r²SCAN+rVV10 at one k-point, without spin. A cell counts as relaxed if no force is over 0.15 eV/Å. A learned potential proposes how the ions follow a strain or a field, and directions in which it slides are pinned. That can leave one cell's modulus a fifth too high. The moduli are Voigt's averages, an upper bound. Neighbours are counted within 1.32 times the cation's usual distance to its three nearest anions, and their means are over the cations. The mean bond length averages each kind of bond's median. The formation energy is from the elements' crystals and molecules, whose runs had their own cutoff and k-meshes, with no correction. The electrons' responses are plain r²SCAN's. The spectrum is of independent electrons on a finer mesh, with the empty bands raised by HSE06's shift. Tauc's line is fitted where α is 30,000 to 200,000 per cm, and no gap is given where it ends well below the cells' lowest transitions. The index is at 633 nm, from ε∞ in a finite field, with that spectrum's dispersion.", "check_against_measurements": {"summary": "Against measurements on dense films and bulk glasses of oxides and oxynitrides, this method's mean error, and its root-mean-square error in a change, were: density 1% low and 5% (45 cases); Young's modulus 18% low and 21% (29 cases); index 1% high and 3% (34 cases); dielectric constant κ 3% low and 37% (76 cases); Tauc gap 13% low and 23% (31 cases, and 1 with no value). Over amorphous materials of all sorts, they were 1% high and 2% for 50 bond lengths, and 1% high and 13% for 53 coordination numbers. No formation energy or thermal conductivity was compared.", "properties": {"density": {"bar": "met", "least_change_taken_as_resolved": "12%"}, "Young's modulus": {"bar": "missed, with an error in a change of 21% (23% among films), against a bar of 11% and 64% for predicting no change", "least_change_taken_as_resolved": "26%"}, "refractive index": {"bar": "missed, with an error in a change of 4.1% among films, against a bar of 3.5% and 19% for predicting no change", "least_change_taken_as_resolved": "7%"}, "dielectric constant κ": {"bar": "missed, with an error in a change of 37% (45% among films), against a bar of 15% and 90% for predicting no change", "least_change_taken_as_resolved": "57%"}, "Tauc gap": {"bar": "missed, with an error in a change of 23%, against a bar of 9% and 39% for predicting no change", "least_change_taken_as_resolved": "26%"}, "mean bond length": {"bar": "missed, with an error in a change of 2.7% among films, against a bar of 2% and 22% for predicting no change", "least_change_taken_as_resolved": "4%"}, "mean coordination number": {"bar": "missed, with an error in a change of 13% (15% among films), against a bar of 10% and 69% for predicting no change", "least_change_taken_as_resolved": "17%"}}}, "density_g_per_cm3": {"mean": 3.36, "standard_error": 0.044, "cells": 6}, "youngs_modulus_gpa": {"mean": 49.274, "standard_error": 2.671, "cells": 5}, "refractive_index": {"mean": 1.629, "standard_error": 0.008, "cells": 4}, "static_dielectric_constant": {"mean": 8.113, "standard_error": 0.397, "cells": 4}, "tauc_gap_ev": {"mean": 6.405, "standard_error": 0.024, "cells": 4}, "mean_coordination": {"mean": 4.792, "standard_error": 0.067, "cells": 6}, "mean_bond_length_angstrom": {"mean": 2.104, "standard_error": 0.008, "cells": 6}, "formation_energy_ev_per_atom": {"mean": -2.877, "standard_error": 0.008, "cells": 6}, "reuss_lower_bound_on_youngs_modulus_gpa": 37.589, "neighbours": {"B": {"O": {"number": 3.091, "median_distance_angstrom": 1.393}}, "O": {"B": {"number": 1.482, "median_distance_angstrom": 1.393}, "Sr": {"number": 2.161, "median_distance_angstrom": 2.592}}, "Sr": {"O": {"number": 7.698, "median_distance_angstrom": 2.592}}}, "spectrum": {"note": "Near and below the gap it includes the defect states that so fast a quench leaves.", "photon_energy_ev": [5.4, 5.9, 6.4, 6.9, 7.4, 7.9, 8.4, 8.9, 9.4], "epsilon_2": [0.0, 0.006, 0.033, 0.116, 0.29, 0.562, 0.989, 1.608, 2.181]}, "notes_on_the_results": {"remarks": ["Cell 4 gave no elastic constants. They came out unstable, which this method's noise can cause.", "HSE06's highest filled and lowest empty levels at Γ, which may be a defect's, lie 5.68, 5.62, 6.01, 5.65 eV apart in the cells. It puts the six levels on each side of the gap 1.17 eV further apart, on average, than r²SCAN does.", "Tauc's line is fitted to the cells' mean r²SCAN spectrum of independent electrons, raised by that much, where α is 30,000 to 200,000 cm⁻¹. α first reaches 10,000 cm⁻¹ at 6.60 eV and 100,000 cm⁻¹ at 7.85 eV.", "The cells' own indices are 1.607, 1.647, 1.631, 1.632, and those cells' mean density is 3.383 g/cm³."]}, "run_times": ["melt and quench on the learned potential PET-MAD-S 1.6 (with VASP's single points, to correct its pressure), 6 runs (97 to 102 atoms): 5,573 to 7,190 s each on 4 vCPUs (AMD EPYC).", "r²SCAN+rVV10 relaxation in VASP, 6 runs (97 to 102 atoms): 400 to 1,805 s each on 16 vCPUs (AMD EPYC, Intel Xeon).", "r²SCAN response to a field in VASP, 4 runs (97 to 102 atoms): 604 to 1,749 s each on 16 vCPUs (AMD EPYC, Intel Xeon).", "r²SCAN+rVV10 force constants in VASP, 4 runs (97 to 102 atoms): 419 to 858 s each on 16 vCPUs (AMD EPYC).", "r²SCAN+rVV10 elastic constants in VASP, 5 runs (97 to 102 atoms): 1,308 to 1,887 s each on 16 vCPUs (AMD EPYC, Intel Xeon).", "HSE06 levels in VASP, 4 runs (97 to 102 atoms): 102 to 195 s each on 16 vCPUs (AMD EPYC, Intel Xeon).", "r²SCAN optical spectrum in VASP, 4 runs (97 to 102 atoms): 403 to 975 s each on 16 vCPUs (AMD EPYC, Intel Xeon).", "r²SCAN+rVV10 elastic constants in VASP, with no result: 1,884 s on 16 vCPUs (AMD EPYC)."]}